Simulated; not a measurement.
{"formula": "AgI", "space_group": "P6_3mc", "property": "piezoelectric response", "method": {"name": "r²SCAN+rVV10, from the Berry phases and stresses of strained cells, the Born charges and the vibrations at Γ, at 0 K, with the response to a field in r²SCAN", "program": "dft", "known_error": "In our tests of r²SCAN on three crystals like wurtzite, d₃₃ was 2 to 20% from the measured one, and a soft crystal's coefficients, or those whose electrons' and atoms' parts largely cancel, can be much further off."}, "notes": ["The coefficients are the independent ones of one domain, in Voigt's notation, with x along a and y in the plane of a and b. e is for a held strain, and d for a free crystal. Both change sign in the inverted crystal.", "The values leave out spin–orbit coupling.", "The remaining notes are on the crystal's structure and ground state.", "A real form can lie above another if it is made at high pressure or temperature. DFT can also misrank two forms, as r²SCAN puts rutile above anatase, and hcp Co above bcc.", "r²SCAN+rVV10 puts Cu's and Ag's filled d levels too high, so such a compound's gap is typically 1 to 2 eV too narrow, and can close.", "With spin–orbit coupling a gap in r²SCAN+rVV10 is usually too narrow, so it needn't be nearer the real one than the gap without."], "caution": "Some of these results are doubtful; see the notes after them.", "values": {"largest_longitudinal_e_C_per_m2": 0.27, "largest_longitudinal_d_pC_per_N": 20.9, "largest_shear_d_pC_per_N": 39.3, "size_of_hydrostatic_d_pC_per_N": 1.2, "largest_longitudinal_g_mV_m_per_N": 322, "largest_thickness_coupling_k2_percent": 2.9, "largest_shear_thickness_coupling_k2_percent": 10.7, "largest_clamped_film_e31f_C_per_m2": 0.33, "largest_harvesting_figure_GPa": 1.9, "e_C_per_m2": {"e15": -0.13, "e31": -0.15, "e33": 0.27}, "d_pC_per_N": {"d15": -39.3, "d31": -11.1, "d33": 20.9}, "elastic_constants_GPa": {"C11": 37.0, "C12": 30.1, "C13": 28.3, "C33": 42.7, "C44": 3.3}}, "measured": ["Measured: C11 29.3 GPa (wurtzite, 298 K).", "Measured: C11 29.3 GPa (295 K).", "Measured: C12 21.3 GPa (β, single crystal, 298 K, constant electric field).", "Measured: C12 21.3 GPa (295 K).", "Measured: C13 19.6 GPa (β, single crystal, 298 K, constant electric field).", "Measured: C13 19.6 GPa (wurtzite, 298 K).", "Measured: C33 35.4 GPa (β, single crystal, 298 K, constant electric field).", "Measured: C44 3.73 GPa (295 K).", "Measured: C44 3.73 GPa (β, single crystal, 298 K, constant electric field).", "Measured: C44 3.7 GPa (wurtzite, 298 K)."], "structure": {"cell": {"a": 4.605, "c": 7.539}, "sites": [["Ag", "2b", "1/3", "2/3", 0], ["I", "2b", "1/3", "2/3", 0.3742]], "relaxed_in": "r²SCAN+rVV10", "starting_structure": "a measured one from the Crystallography Open Database"}, "ground_state": {"method": "r²SCAN+rVV10", "program": "dft", "energy_above_hull_meV_per_atom": 22, "magnetic_order": "none"}, "notes_on_the_results": {"notes": ["The longitudinal e is largest in size along c, at +0.27 C/m². Of that, −0.34 comes from the electrons with the atoms held, and +0.61 from the atoms' shifts, which follow the vibration at 105 cm⁻¹ (54% Ag and 46% I, by kinetic energy).", "A plate's most nearly longitudinal thickness vibration has a coupling k² of up to 2.9%, with the plate's normal along c. Along it, the static permittivity with the cell held is 6.3, and the stiffness against stretching is 43 GPa. A shear thickness vibration's k² is up to 10.7%, with the normal along any direction 30° from c. Its motion is along (x, y, z) = (0.90, 0.00, −0.44) if the normal lies between x and z, with an e of 0.18 C/m² in size and a stiffness at zero field of 5.0 GPa. The static permittivity along that normal is 6.3.", "In a film that its substrate holds in the plane, the transverse coefficient e₃₁,f, which is the charge on its faces for a stretch in the plane, is up to 0.33 C/m² in size, with the film's normal along c. With that normal, e₃₁,f is −0.33 C/m² for any stretch in the plane. Of the −0.33, +0.39 comes from the electrons with the atoms held, and −0.72 from the atoms' shifts, which follow the vibration at 105 cm⁻¹ (54% Ag and 46% I, by kinetic energy). The harvesting figure e₃₁,f²/ε is up to 1.9 GPa, with the normal along c, where the film's relative permittivity is 6.5.", "In size, the largest longitudinal d is 20.9 pC/N, along c. The largest voltage coefficient g of a plate with electrodes on its faces, which is d over the free crystal's permittivity, both along its normal, is 322 mV m/N, along c. The largest shear coefficient of any cut is 39.3 pC/N in size, with the field along any direction normal to c, and the shear in a plane that contains the field. The hydrostatic coefficient, which is the polarisation that an equal pressure on all sides gives, is 1.2 pC/N in size. For a field along the polar axis, in whichever sense gives the larger result, the least of the three principal strain coefficients is −11.1 pC/N.", "The lowest vibration at Γ, at 14 cm⁻¹, is too near zero to tell whether the crystal would distort.", "The remaining notes are on the crystal's structure and ground state.", "The crystal lies 22 meV per atom above another structure of this formula, one from the Materials Project in space group P6_3mc too but with its atoms arranged differently."]}, "run_times": {"this_property": ["r²SCAN+rVV10 finite-difference Γ-point phonons with their ground state (4 atoms, 144 k-points): 12 s on 16 vCPUs (AMD EPYC).", "r²SCAN DFPT permittivity and Born charges with their ground state (4 atoms, 144 k-points, further k-points of its own for the field's response): 39 s on 4 vCPUs (AMD EPYC).", "r²SCAN+rVV10 single point with Berry-phase polarisation, 5 runs (4 atoms, 245 k-points): 7 to 16 s each on 4 vCPUs (AMD EPYC), summing to 53 s.", "Together these used 9.3 vCPU-minutes."]}}